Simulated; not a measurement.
{"formula": "NiAlF5", "space_group": "Immm", "property": "magnetic ordering temperature, exchange couplings and magnons", "method": {"name": "r²SCAN+U (U = 2.4 eV on Ni) fit to collinear orders' energies, with a classical Monte Carlo", "program": "The DFT code and UppASD 6.0.2", "known_error": "On oxides and fluorides with a U it was mostly too low, and came within a quarter of the measured ordering temperature for 7 of 9 in our first test but only 1 of 11 in a second, where it gave 0.1 to 2 times the measured one, and it was far too high for a ferromagnetic iodide."}, "notes": ["The couplings are from the energies of collinear orders, with the relaxed crystal held. 20 runs were made, in cells of up to 28 atoms. The k-meshes have 30 to 80 points.", "The Curie–Weiss temperature is much rougher than an ordering temperature, and can have the wrong sign where couplings compete.", "A coupling's neighbours are the number of such pairs that an atom of its first site has, on average.", "With the same couplings, quantum spins S would have mean-field and Curie–Weiss temperatures (S + 1)/S times as large as these classical ones.", "With a U the couplings and magnons may still be too strong. Classical spins order too low, which can hide that in the temperature.", "The remaining notes are on the crystal's structure and ground state.", "In our tests on five chlorides and bromides, the gap in r²SCAN with a U was up to 1.5 eV too narrow. We have tested no fluoride, whose gap may be several eV too narrow.", "r²SCAN+U can choose the wrong magnetic order, or give one to a crystal that really has none."], "caution": "Some of these results are doubtful; see the notes after them.", "values": {"neel_temperature_K": null, "mean_field_temperature_K": 14, "curie_weiss_temperature_K": -15, "model_keeps_the_order": true, "magnon_bandwidth_meV": 3.8, "fastest_magnon_speed_km_per_s": 2.0, "mean_spins_with_what_they_induce_μB": {"Ni": 2.0}, "chief_couplings": [{"pair": "Ni–Ni", "distance_Å": 3.5, "neighbours": 2, "spins": "opposed", "J_meV": -1.83}, {"pair": "Ni–Ni", "distance_Å": 5.11, "neighbours": 8, "spins": "half opposed", "J_meV": -0.03}, {"pair": "Ni–Ni", "distance_Å": 6.14, "neighbours": 2, "spins": "opposed", "J_meV": -0.01}, {"pair": "Ni–Ni", "distance_Å": 7.0, "neighbours": 2, "spins": "parallel", "J_meV": -0.01}, {"pair": "Ni–Ni", "distance_Å": 7.12, "neighbours": 8, "spins": "half opposed", "J_meV": 0.0}]}, "structure": {"cell": {"a": 3.498, "b": 6.135, "c": 7.398}, "sites": [["Ni", "2a", 0, 0, 0], ["Al", "2c", 0.5, 0.5, 0], ["F", "2d", 0.5, 0, 0.5], ["F", "4h", 0, 0.2984, 0.5], ["F", "4i", 0, 0, 0.259]], "relaxed_in": "r²SCAN+U (U = 2.4 eV on Ni)", "starting_structure": "a calculated one from the Materials Project"}, "ground_state": {"method": "r²SCAN+U", "program": "dft", "energy_above_hull_meV_per_atom": 67, "magnetic_order": "antiferromagnetic"}, "notes_on_the_results": {"notes": ["They are fitted to E = −Σ J e·e over pairs of unit vectors, so a positive J favours parallel spins. There are 7 couplings, out to 7.4 Å, which take in those of longer bonds. Of the couplings, 2 are too small to tell from none, and taken as none. The fit misses the energies by 0.00 meV per spin, where those energies span 3.8 meV per spin.", "All of one atom's couplings add up to: Ni +3.67 meV. In such a sum each counts as positive where it favours this order. In the model, parallel spins lie 3.8 meV per spin above this order, with the structure held.", "In the model this order is stable against every small turn, so no spiral, canting or other order lies lower.", "In a classical Monte Carlo (UppASD) it orders at 1.3 K, against 14 K in mean field. Its couplings of over a twentieth of the strongest join the spins only into chains. The Monte Carlo's figure then rests on what little holds the order together, and on the shape of the sample that was simulated, so it isn't given as a value. Whether and where the real crystal orders would also depend on quantum fluctuations and on the anisotropy, which is left out.", "The magnons are from linear spin-wave theory without anisotropy. The long waves' speed in the slowest direction couldn't be settled."]}, "run_times": {"this_property": ["r²SCAN+U single point, 14 runs (spin-polarised): from 7 s (14 atoms, 60 k-points) to 23 s (28 atoms, 36 k-points) on 4 vCPUs (AMD EPYC), summing to 3.4 min.", "r²SCAN+U single point, 6 runs (28 atoms, 30 k-points, spin-polarised): 7 to 10 s each on 16 vCPUs (AMD EPYC), summing to 48 s.", "UppASD, classical Heisenberg Monte Carlo temperature scan with the model's ground state and spin waves (2 spins and 22 couplings per cell, supercells of some thousands of spins): 59 s on 16 vCPUs (AMD EPYC).", "Together these used 42 vCPU-minutes."]}}